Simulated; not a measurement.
{"formula": "YbHgO2", "space_group": "R-3m", "property": "electric field gradients and quadrupole couplings", "method": {"name": "r²SCAN", "program": "dft", "known_error": "These runs use the DFT code's usual PAW data, as the ground state did."}, "notes": ["The gradients are for atoms at rest. Vzz is the tensor's principal value of largest size. A coupling is the size of eQVzz/h, for the isotope's tabulated quadrupole moment Q (Stone, IAEA, INDC(NDS)-0833, 2021).", "Spin–orbit coupling is left out, which can move the gradients at and beside Yb and Hg. In our tests it moved some heavy elements' by next to nothing, and Bi's in Bi₂Se₃ by over half.", "We haven't compared a gradient at Hg with measurement, so the known error doesn't cover it.", "The gradients are those of the magnetic state, whose order, uneven filling of the orbitals or slight distortion can give a site a gradient or an asymmetry that the structure's symmetry forbids. Where it makes a site's atoms differ, the largest is given. An NQR line leaves out the hyperfine field of that order, which would split it.", "The remaining notes are on the crystal's structure and ground state.", "r²SCAN binds trivalent Yb too weakly, by about 0.6 eV for each Yb atom beyond its usual error, and divalent YbCl₂ by 0.4, in our tests against measurement. It also puts Yb's filled 4f levels too high, which narrows the gap of a compound of divalent Yb or closes it.", "r²SCAN can give a metal moments that are too large, or that the real one lacks, and can choose the wrong order."], "caution": "Some of these results are doubtful; see the notes after them.", "structure": {"cell": {"a": 3.416, "c": 20.039}, "sites": [["Yb", "3a", 0, 0, 0], ["Hg", "3b", 0, 0, 0.5], ["O", "6c", 0, 0, 0.3869]], "relaxed_in": "r²SCAN", "starting_structure": "a calculated one from the Alexandria database"}, "values": {"sites": {"Yb": {"Vzz_1e21_V_per_m2": null}, "Hg": {"Vzz_1e21_V_per_m2": -46.3, "asymmetry": 0.01, "Vzz_axis": "along c (towards a neighbouring O)", "isotope": "201Hg", "quadrupole_coupling_size_MHz": 433, "highest_NQR_line_MHz": 217}, "O": {"Vzz_1e21_V_per_m2": 7.79, "asymmetry": 0.01, "isotope": "17O", "quadrupole_coupling_size_MHz": 4.82, "highest_NQR_line_MHz": 1.45}}}, "ground_state": {"method": "r²SCAN", "program": "dft", "energy_above_hull_meV_per_atom": 193, "magnetic_order": "antiferromagnetic"}, "notes_on_the_results": {"notes": ["In 10²¹ V/m², Vzz comes out as +8.84 (asymmetry 0.13) at Yb. That isn't given as a value, since the f shell may be partly filled, and this calculation can't be relied on for which of its orbitals are filled.", "At O, a coarser mesh of k-points may change the gradient by up to a quarter, or by 0.04 × 10²¹ V/m² where it is small.", "The remaining notes are on the crystal's structure and ground state.", "With an open 4f shell on Yb, the crystal may really have a gap: in our tests r²SCAN left none in NaYbS₂, to which HSE06 gave 2.2 eV."]}, "run_times": {"this_property": ["r²SCAN single point with electric field gradients (16 atoms, 672 k-points, spin-polarised): 81 s on 16 vCPUs (Intel Xeon).", "r²SCAN single point with electric field gradients on a coarser k-mesh as a check (16 atoms, 336 k-points, spin-polarised): 79 s on 16 vCPUs (Intel Xeon).", "Together these used 43 vCPU-minutes."]}}